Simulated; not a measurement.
{"formula": "VMnCo4Si2", "space_group": "R-3m", "property": "electric field gradients and quadrupole couplings", "method": {"name": "r²SCAN", "program": "dft", "known_error": "In our tests on 74 crystals, none a known magnet or with a U, 83 quadrupole couplings lay typically 10% from the measured ones, but small ones can be far off, and in four salts with nearly degenerate d orbitals Fe's Mössbauer splittings were mostly 1.6 to 3 times too large."}, "notes": ["The gradients are for atoms at rest. Vzz is the tensor's principal value of largest size. A coupling is the size of eQVzz/h, for the isotope's tabulated quadrupole moment Q (Stone, IAEA, INDC(NDS)-0833, 2021). A site's number counts its element's sites in the structure's order.", "At Mn, Co1, Co2 and Si, a coarser mesh of k-points may change the gradient by up to a quarter, or by 0.04 × 10²¹ V/m² where it is small.", "The gradients are those of the magnetic state, whose order, uneven filling of the orbitals or slight distortion can give a site a gradient or an asymmetry that the structure's symmetry forbids. Where it makes a site's atoms differ, the largest is given. An NQR line leaves out the hyperfine field of that order, which would split it.", "The remaining notes are on the crystal's structure and ground state.", "r²SCAN puts the magnetic metals Cr, Fe and Co too low in energy beside many of their compounds, so one that has been made can seem unstable, most of all where that element is among its competing phases.", "r²SCAN can give a metal moments that are too large, or that the real one lacks, and can choose the wrong order."], "structure": {"cell": {"a": 3.973, "c": 19.433}, "sites": [["V", "3a", 0, 0, 0], ["Mn", "3b", 0, 0, 0.5], ["Co", "6c", 0, 0, 0.1239], ["Co", "6c", 0, 0, 0.3742], ["Si", "6c", 0, 0, 0.2491]], "relaxed_in": "r²SCAN", "starting_structure": "a calculated one from the Materials Project"}, "values": {"sites": {"V": {"Vzz_1e21_V_per_m2": -0.55, "asymmetry": 0.0, "Vzz_axis": "along c (towards a neighbouring Co)", "isotope": "51V", "quadrupole_coupling_size_MHz": 0.693, "highest_NQR_line_MHz": 0.149}, "Mn": {"Vzz_1e21_V_per_m2": 0.65, "asymmetry": 0.0, "isotope": "55Mn", "quadrupole_coupling_size_MHz": 5.22, "highest_NQR_line_MHz": 1.57}, "Co1": {"Vzz_1e21_V_per_m2": 1.32, "asymmetry": 0.0, "isotope": "59Co", "quadrupole_coupling_size_MHz": 13.4, "highest_NQR_line_MHz": 2.88}, "Co2": {"Vzz_1e21_V_per_m2": -0.75, "asymmetry": 0.0, "isotope": "59Co", "quadrupole_coupling_size_MHz": 7.61, "highest_NQR_line_MHz": 1.63}, "Si": {"Vzz_1e21_V_per_m2": 0.13, "asymmetry": 0.0}}}, "ground_state": {"method": "r²SCAN", "program": "dft", "energy_above_hull_meV_per_atom": 8, "magnetic_order": "ferromagnetic"}, "notes_on_the_results": {"notes": ["By Löwdin's projections, V's d orbitals hold 4.01 electrons, and dxy + dx²−y² − (dxz + dyz)/2 − dz² is −0.04, with z along the axis of Vzz. These counts move charge from anions to cations, so they compare only between sites with like neighbours, and to about 0.03 electron. A positive imbalance makes Vzz more positive, but uneven p orbitals, which aren't counted, often outweigh it.", "The remaining notes are on the crystal's structure and ground state.", "The crystal lies 8 meV per atom above another structure of this formula, one from our own calculations in space group P4/mmm."]}, "run_times": {"this_property": ["r²SCAN single point with electric field gradients, 2 runs (8 atoms, spin-polarised): 26 s (2,048 k-points) and 79 s (5,324 k-points) on 16 vCPUs (AMD EPYC).", "r²SCAN single point (8 atoms, 1,323 k-points, spin-polarised): 24 s on 16 vCPUs (AMD EPYC).", "Together these used 34 vCPU-minutes."]}}